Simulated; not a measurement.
{"formula": "Cs2Pd2NpSe4", "space_group": "C2/m", "property": "relaxed structure and formation energy", "method": {"name": "r²SCAN+rVV10", "program": "dft", "known_error": "On compounds of Pa to Cm in our tests, with or without rVV10, it missed over 50 measured formation enthalpies by 0.07 to 0.08 eV per atom and 147 volumes by 2.2% on average."}, "notes": ["A learned potential took the relaxation's first steps, and DFT finished it. No distortion of lower symmetry was looked for, except any that an order of spins or orbitals brings, so the crystal may be unstable against one.", "The values with spin–orbit coupling rest on a further run, with no atom moved and the spins started along c. All the others leave it out. With Pa to Cm we haven't tested the coupling's effect on the formation energy against measurement, and it can differ much between functionals and between programs.", "The hull is built from a list of measured and predicted phases of these elements, in the same method. Most of those were relaxed by a learned potential and then loosely by DFT, which in a few left the potential's cell as it was.", "In our tests the cohesive energies of 22 transition metals missed by 0.4 eV per atom on average, and a compound carries its elements' errors in proportion.", "In our tests the cohesive energies of Th to Cm missed by up to 1 eV per atom.", "The states at the Fermi level are averaged over about 0.1 eV.", "A label such as Se1 counts that element's sites, in the structure's order.", "The formation energy is relative to bcc Cs, fcc Pd (ferromagnetic in r²SCAN+rVV10, unlike the real metal; the moments lower that metal by about 10 meV per Pd atom), α-Np and trigonal Se.", "Our list of phases has no other structure of this formula, so none was compared.", "A partly filled 5f shell has several states in r²SCAN, and a calculation can end in one that is up to 0.1 eV per atom above the lowest, with another gap and another ranking of the magnetic orders. In our tests, r²SCAN's volumes for metals with moments on uranium, plutonium or americium ran from 6% too small to 15% too large.", "The moments on neptunium are the spins alone, without the orbital moment, which opposes the spin and is usually as large or larger. The real moments on neptunium, and their order, may be quite different, and in many such metals they vanish.", "Neptunium has no stable isotope, so this crystal is radioactive.", "DFT can miss strong correlation in the 5f bands of neptunium, so the real states at the Fermi level may be quite different.", "r²SCAN+rVV10 can give a metal moments that are too large, or that the real one lacks, and can choose the wrong order."], "caution": "Some of these results are doubtful; see the notes after them.", "structure": {"cell": {"a": 15.333, "b": 4.228, "c": 8.279, "beta": 107.7}, "sites": [["Cs", "4i", 0.1361, 0, 0.5673], ["Pd", "4i", 0.3108, 0, -0.0028], ["Np", "2a", 0, 0, 0], ["Se", "4i", 0.192, 0, 0.1602], ["Se", "4i", 0.4843, 0, 0.2228]], "relaxed_in": "r²SCAN+rVV10", "before_relaxation": {"source": "a calculated one from the Alexandria database", "space_group": "C2/m", "cell": {"a": 15.329, "b": 4.225, "c": 8.454, "beta": 107.8}, "sites": [["Cs", "4i", 0.137, 0, 0.5725], ["Pd", "4i", 0.316, 0, 0.0065], ["Np", "2a", 0, 0, 0], ["Se", "4i", 0.1887, 0, 0.1615], ["Se", "4i", 0.4852, 0, 0.2165]]}}, "values": {"formation_energy_eV_per_atom": -1.156, "energy_above_hull_meV_per_atom": 74, "cohesive_energy_eV_per_atom": 4.06, "band_gap_eV": 0.0, "states_at_fermi_level_per_eV_per_atom": 0.36, "unenhanced_sommerfeld_coefficient_mJ_per_K2_per_mol_of_atoms": 0.85, "density_g_per_cm3": 6.7, "volume_Å3_per_atom": 28.41, "magnetic_order": "ferromagnetic", "kind_of_order_is_decided_in_this_method": false, "net_moment_μB_per_formula_unit": 2.94, "formation_energy_with_spin_orbit_eV_per_atom": -1.137, "band_gap_with_spin_orbit_eV": 0.0, "states_at_fermi_level_with_spin_orbit_per_eV_per_atom": 0.41, "dimensions_of_bonding": 3, "is_polar": false, "nearest_neighbours_Å": {"Pd–Se": 2.48, "Np–Se": 2.84, "Cs–Se": 3.58}, "neighbours": {"Cs": "7 Se at 3.58 to 3.74 Å and 1 Pd at 3.75 Å", "Pd": "4 Se (2 at 2.48, 1 at 2.58 and 1 at 2.75 Å) and 2 Pd at 2.83 Å [PdSe₄ tetrahedron, uneven bonds, angles 102 to 117°]", "Np": "6 Se (2 at 2.84 and 4 at 2.86 Å) [NpSe₆ octahedron, angles 85 to 95°]", "Se1": "3 Pd (2 at 2.48 and 1 at 2.58 Å), 1 Np at 2.84 Å and 3 Cs (2 at 3.59 and 1 at 3.72 Å)", "Se2": "1 Pd at 2.75 Å, 2 Np at 2.86 Å and 4 Cs (2 at 3.58 and 2 at 3.74 Å)"}, "shortest_distances_of_other_pairs_Å": {"Pd–Np": 3.58, "Cs–Cs": 3.98}, "lowest_mixture_of_other_formulas": [{"formula": "Cs2Pd3Se4", "space_group": "Fmmm", "share_of_atoms": 0.5, "formation_energy_eV_per_atom": -0.857, "structure_is_from": "the Materials Project"}, {"formula": "CsNpSe2", "space_group": "P6_3/mmc", "share_of_atoms": 0.444, "formation_energy_eV_per_atom": -1.803, "structure_is_from": "Alexandria"}, {"formula": "Pd", "share_of_atoms": 0.056}], "energy_above_that_mixture_meV_per_atom": 74}, "notes_on_the_results": {"notes": ["Through its 4 Se, Pd shares edges with 2 Pd and 2 Np, and corners with 2 Pd (Pd–Se–Pd 117°) and 1 Np. Through its 6 Se, Np shares edges with 4 Pd and 2 Np, and corners with 2 Pd. That count leaves out Cs.", "The magnetic order is undecided, since the states that were compared may fill their orbitals differently."]}, "run_times": {"relaxation_and_ground_state": ["The learned potential PET-OMat, first guess at the structure, which DFT may not use (9 atoms): 6 s on 4 vCPUs (AMD EPYC).", "r²SCAN+rVV10 single point (9 atoms, 36 k-points, spin-polarised): 76 s on 4 vCPUs (Intel Xeon).", "r²SCAN+rVV10 single point, 11 runs (spin-polarised): from 63 s (9 atoms, 192 k-points, light settings) to 6.9 min (18 atoms, 175 k-points) on 16 vCPUs (Intel Xeon), summing to 31 min.", "r²SCAN+rVV10 single point, 2 runs (18 atoms, 175 k-points, spin-polarised): 6.7 to 7.1 min each on 32 vCPUs (Intel Xeon).", "r²SCAN+rVV10 relaxation, 2 runs (spin-polarised): 4.8 min (9 atoms, 160 k-points, 7 steps) and 5.9 min (18 atoms, 80 k-points, 4 steps) on 16 vCPUs (Intel Xeon).", "r²SCAN+rVV10 relaxation (18 atoms, 80 k-points, spin-polarised, 4 steps): 14 min on 32 vCPUs (Intel Xeon).", "r²SCAN+rVV10 single point with band energies (9 atoms, 432 k-points, bands at 239 k-points, spin-polarised): 4.0 min on 16 vCPUs (Intel Xeon).", "r²SCAN+rVV10 single point with density of states (9 atoms, 80 k-points, 640-point k-mesh for the density of states, spin-polarised): 93 s on 16 vCPUs (Intel Xeon).", "r²SCAN+rVV10+SOC single point with density of states (9 atoms, 80 k-points, 640-point k-mesh for the density of states): 8.0 min on 16 vCPUs (Intel Xeon).", "Together these used 30 vCPU-hours."]}}